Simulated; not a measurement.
{"formula": "HfAu4Zn5", "space_group": "P4/mmm", "property": "relaxed structure and formation energy", "method": {"name": "r²SCAN", "program": "dft", "known_error": "On alloys and other crystals with few anions or none in our tests, it missed measured formation enthalpies by 0.05 eV per atom and volumes by 1.5% on average. Its competing phases and elements may have used any of our builds. Put on one zero, their energies agreed within 0.13 meV per atom in nine of ten, but about one magnetic run in fifty ended in another state."}, "notes": ["A learned potential took the relaxation's first steps, and DFT finished it. No distortion of lower symmetry was looked for, except any that an order of spins or orbitals brings, so the crystal may be unstable against one.", "The values with spin–orbit coupling rest on a further run, with no atom moved. All the others leave it out.", "The hull is built from a list of measured and predicted phases of these elements, in the same method. Most of those were relaxed by a learned potential and then loosely by DFT, which in a few left the potential's cell as it was.", "In our tests the cohesive energies of 22 transition metals missed by 0.4 eV per atom on average, and a compound carries its elements' errors in proportion.", "The states at the Fermi level are averaged over about 0.1 eV.", "A label such as Au1 counts that element's sites, in the structure's order.", "The formation energy is relative to hcp Hf, fcc Au and hcp Zn.", "Our list of phases has no other structure of this formula, so none was compared."], "values": {"formation_energy_eV_per_atom": -0.227, "energy_above_hull_meV_per_atom": 83, "cohesive_energy_eV_per_atom": 2.97, "band_gap_eV": 0.0, "states_at_fermi_level_per_eV_per_atom": 0.35, "unenhanced_sommerfeld_coefficient_mJ_per_K2_per_mol_of_atoms": 0.81, "density_g_per_cm3": 13.41, "volume_Å3_per_atom": 16.02, "magnetic_order": "none", "formation_energy_with_spin_orbit_eV_per_atom": -0.231, "band_gap_with_spin_orbit_eV": 0.0, "states_at_fermi_level_with_spin_orbit_per_eV_per_atom": 0.35, "dimensions_of_bonding": 3, "is_polar": false, "nearest_neighbours_Å": {"Au–Zn": 2.69, "Hf–Zn": 2.89}, "neighbours": {"Hf": "8 Zn at 2.89 Å, 4 Hf at 3.16 Å and 2 Au at 3.34 Å", "Au1": "8 Zn (4 at 2.69 and 4 at 2.73 Å), 5 Au (1 at 3.13 and 4 at 3.16 Å) and 1 Hf at 3.34 Å", "Au2": "8 Zn (4 at 2.72 and 4 at 2.73 Å) and 6 Au (1 at 3.13, 1 at 3.14 and 4 at 3.16 Å)", "Zn1": "8 Au at 2.73 Å and 6 Zn (2 at 3.13 and 4 at 3.16 Å)", "Zn2": "4 Au at 2.69 Å, 4 Hf at 2.89 Å and 5 Zn (1 at 3.08 and 4 at 3.16 Å)", "Zn3": "8 Au (4 at 2.72 and 4 at 2.73 Å) and 6 Zn (1 at 3.08, 1 at 3.13 and 4 at 3.16 Å)"}, "lowest_mixture_of_other_formulas": [{"formula": "AuZn3", "space_group": "Pm-3n", "share_of_atoms": 0.533, "formation_energy_eV_per_atom": -0.18, "structure_is_from": "the Materials Project"}, {"formula": "HfAu2", "space_group": "I4/mmm", "share_of_atoms": 0.3, "formation_energy_eV_per_atom": -0.596, "structure_is_from": "the Materials Project"}, {"formula": "Au2Zn3", "space_group": "Cmcm", "share_of_atoms": 0.167, "formation_energy_eV_per_atom": -0.211, "structure_is_from": "Alexandria"}], "energy_above_that_mixture_meV_per_atom": 83}, "structure": {"cell": {"a": 3.156, "c": 16.081}, "sites": [["Hf", "1a", 0, 0, 0], ["Au", "2g", 0, 0, 0.2076], ["Au", "2g", 0, 0, 0.4023], ["Zn", "1d", 0.5, 0.5, 0.5], ["Zn", "2h", 0.5, 0.5, 0.1138], ["Zn", "2h", 0.5, 0.5, 0.3054]], "relaxed_in": "r²SCAN", "before_relaxation": {"source": "a calculated one from the Alexandria database", "space_group": "P4/mmm", "cell": {"a": 3.178, "c": 16.443}, "sites": [["Hf", "1a", 0, 0, 0], ["Au", "2g", 0, 0, 0.2068], ["Au", "2g", 0, 0, 0.4019], ["Zn", "1d", 0.5, 0.5, 0.5], ["Zn", "2h", 0.5, 0.5, 0.1119], ["Zn", "2h", 0.5, 0.5, 0.3054]]}}, "notes_on_the_results": {"notes": ["No lower state came from starting with parallel or opposed spins."]}, "run_times": {"relaxation_and_ground_state": ["The learned potential PET-MAD, first guess at the structure, which DFT may not use (10 atoms): 14 s on 4 vCPUs (AMD EPYC).", "r²SCAN single point, 6 runs (10 atoms): from 11 s (256 k-points, light settings) to 22 s (256 k-points, spin-polarised, light settings) on 4 vCPUs, summing to 1.8 min.", "r²SCAN single point, 4 runs (20 atoms, 128 k-points, spin-polarised, light settings): 11 to 20 s each on 16 vCPUs (AMD EPYC), summing to 60 s.", "r²SCAN relaxation, 2 runs (10 atoms, 5 steps): 10 s (256 k-points) and 12 s (576 k-points) on 16 vCPUs (AMD EPYC).", "r²SCAN single point with band energies (10 atoms, 324 k-points, bands at 162 k-points): 10 s on 16 vCPUs (Intel Xeon).", "r²SCAN single point with density of states (10 atoms, 162 k-points, 1,296-point k-mesh for the density of states): 20 s on 4 vCPUs (Intel Xeon).", "r²SCAN+SOC single point with density of states (10 atoms, 162 k-points, 1,296-point k-mesh for the density of states): 32 s on 16 vCPUs (AMD EPYC).", "Together these used 42 vCPU-minutes."]}}